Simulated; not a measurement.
{"formula": "Rb2Cu2Si8O19", "space_group": "P2_1/m", "property": "electric field gradients and quadrupole couplings", "method": {"name": "r²SCAN+U (U = 3 eV on Cu)", "program": "dft", "known_error": "In our tests on 74 crystals, none a known magnet or with a U, 83 quadrupole couplings lay typically 10% from the measured ones, but small ones can be far off, and in four salts with nearly degenerate d orbitals Fe's Mössbauer splittings were mostly 1.6 to 3 times too large."}, "notes": ["The gradients are for atoms at rest. Vzz is the tensor's principal value of largest size. A coupling is the size of eQVzz/h, for the isotope's tabulated quadrupole moment Q (Stone, IAEA, INDC(NDS)-0833, 2021). A site's number counts its element's sites in the structure's order.", "The gradients are those of the magnetic state, whose order, uneven filling of the orbitals or slight distortion can give a site a gradient or an asymmetry that the structure's symmetry forbids. Where it makes a site's atoms differ, the largest is given. An NQR line leaves out the hyperfine field of that order, which would split it.", "The remaining notes are on the crystal's structure and ground state.", "In our tests on ten oxides and oxychlorides of divalent Cu, the gap in r²SCAN with a U missed measured ones by 0.4 eV on average, and was from 1.0 too narrow to 0.4 too wide.", "r²SCAN+U can choose the wrong magnetic order, or give one to a crystal that really has none."], "caution": "Some of these results are doubtful; see the notes after them.", "structure": {"cell": {"a": 9.832, "b": 8.41, "c": 11.517, "beta": 95.47}, "sites": [["Rb", "2e", 0.0314, 0.25, 0.5609], ["Rb", "2e", 0.399, 0.25, 0.0263], ["Cu", "4f", 0.3494, 0.0083, 0.5187], ["Si", "4f", 0.0689, 0.0649, 0.889], ["Si", "4f", 0.1552, 0.0688, 0.2846], ["Si", "4f", 0.3104, 0.562, 0.7754], ["Si", "4f", 0.4219, 0.5658, 0.2595], ["O", "2a", 0, 0, 0], ["O", "2e", 0.1096, 0.25, 0.9098], ["O", "2e", 0.1022, 0.25, 0.258], ["O", "2e", 0.6208, 0.25, 0.7619], ["O", "2e", 0.652, 0.25, 0.219], ["O", "4f", 0.0345, 0.5486, 0.227], ["O", "4f", 0.1845, 0.0268, 0.4187], ["O", "4f", 0.2107, 0.5283, 0.8786], ["O", "4f", 0.2504, 0.0046, 0.6528], ["O", "4f", 0.2904, 0.0426, 0.2125], ["O", "4f", 0.4567, 0.0247, 0.8236], ["O", "4f", 0.4696, 0.5244, 0.3936]], "relaxed_in": "r²SCAN+U (U = 3 eV on Cu)", "starting_structure": "a measured one from the Crystallography Open Database"}, "values": {"sites": {"Rb1": {"Vzz_1e21_V_per_m2": 4.02, "asymmetry": 0.43, "isotope": "87Rb", "quadrupole_coupling_size_MHz": 13.0, "highest_NQR_line_MHz": 6.68}, "Rb2": {"Vzz_1e21_V_per_m2": -2.04, "asymmetry": 0.77, "isotope": "87Rb", "quadrupole_coupling_size_MHz": 6.6, "highest_NQR_line_MHz": 3.61}, "Cu": {"Vzz_1e21_V_per_m2": -10.2, "asymmetry": 0.02, "Vzz_axis": "at 84° to its shortest bond (to O)", "isotope": "63Cu", "quadrupole_coupling_size_MHz": 54.4, "highest_NQR_line_MHz": 27.2}, "Si1": {"Vzz_1e21_V_per_m2": 0.83, "asymmetry": 0.85}, "Si2": {"Vzz_1e21_V_per_m2": -3.03, "asymmetry": 0.22}, "Si3": {"Vzz_1e21_V_per_m2": -3.6, "asymmetry": 0.17}, "Si4": {"Vzz_1e21_V_per_m2": -1.24, "asymmetry": 0.48}, "O1": {"Vzz_1e21_V_per_m2": 9.9, "asymmetry": 0.04, "isotope": "17O", "quadrupole_coupling_size_MHz": 6.13, "highest_NQR_line_MHz": 1.84}, "O2": {"Vzz_1e21_V_per_m2": 8.83, "asymmetry": 0.2, "isotope": "17O", "quadrupole_coupling_size_MHz": 5.46, "highest_NQR_line_MHz": 1.63}, "O3": {"Vzz_1e21_V_per_m2": 8.32, "asymmetry": 0.26, "isotope": "17O", "quadrupole_coupling_size_MHz": 5.15, "highest_NQR_line_MHz": 1.52}, "O4": {"Vzz_1e21_V_per_m2": 8.74, "asymmetry": 0.12, "isotope": "17O", "quadrupole_coupling_size_MHz": 5.41, "highest_NQR_line_MHz": 1.62}, "O5": {"Vzz_1e21_V_per_m2": 8.92, "asymmetry": 0.14, "isotope": "17O", "quadrupole_coupling_size_MHz": 5.52, "highest_NQR_line_MHz": 1.65}, "O6": {"Vzz_1e21_V_per_m2": 8.62, "asymmetry": 0.28, "isotope": "17O", "quadrupole_coupling_size_MHz": 5.34, "highest_NQR_line_MHz": 1.58}, "O7": {"Vzz_1e21_V_per_m2": 6.54, "asymmetry": 0.24, "isotope": "17O", "quadrupole_coupling_size_MHz": 4.05, "highest_NQR_line_MHz": 1.2}, "O8": {"Vzz_1e21_V_per_m2": 8.27, "asymmetry": 0.29, "isotope": "17O", "quadrupole_coupling_size_MHz": 5.12, "highest_NQR_line_MHz": 1.51}, "O9": {"Vzz_1e21_V_per_m2": 6.23, "asymmetry": 0.52, "isotope": "17O", "quadrupole_coupling_size_MHz": 3.86, "highest_NQR_line_MHz": 1.1}, "O10": {"Vzz_1e21_V_per_m2": 7.35, "asymmetry": 0.6, "isotope": "17O", "quadrupole_coupling_size_MHz": 4.55, "highest_NQR_line_MHz": 1.29}, "O11": {"Vzz_1e21_V_per_m2": 7.15, "asymmetry": 0.6, "isotope": "17O", "quadrupole_coupling_size_MHz": 4.43, "highest_NQR_line_MHz": 1.25}, "O12": {"Vzz_1e21_V_per_m2": -6.49, "asymmetry": 0.4, "isotope": "17O", "quadrupole_coupling_size_MHz": 4.02, "highest_NQR_line_MHz": 1.17}}}, "ground_state": {"method": "r²SCAN+U", "program": "dft", "energy_above_hull_meV_per_atom": 0, "magnetic_order": "antiferromagnetic"}, "notes_on_the_results": {"notes": ["Among the atoms of Cu, Vzz lies along 2 different directions.", "By Löwdin's projections, Cu's d orbitals hold 9.23 electrons, and dxy + dx²−y² − (dxz + dyz)/2 − dz² is −0.66, with z along the axis of Vzz. These counts move charge from anions to cations, so they compare only between sites with like neighbours, and to about 0.03 electron. A positive imbalance makes Vzz more positive, but uneven p orbitals, which aren't counted, often outweigh it.", "Where the asymmetry is near 1, Vzz's sign and axis say little.", "The remaining notes are on the crystal's structure and ground state.", "The electrons with a U may settle in several states, and this is the lowest that a search found in this cell."]}, "run_times": {"this_property": ["r²SCAN+U single point with electric field gradients (62 atoms, 48 k-points, spin-polarised): 4.3 min on 16 vCPUs (Intel Xeon).", "r²SCAN+U single point (62 atoms, 48 k-points, spin-polarised): 5.3 min on 16 vCPUs (AMD EPYC).", "Together these used 2.6 vCPU-hours."]}}